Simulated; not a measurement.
{"formula": "CaAu8Al2", "space_group": "C2/m", "property": "band gap", "method": {"name": "HSE06, without phonons or spin–orbit coupling", "program": "dft", "known_error": "In our tests HSE06 closed several narrow gaps, of up to 0.3 eV, and an optical one of 0.75 eV. A zero can also be false where the real crystal has a lower symmetry."}, "values": {"band_gap_eV": 0.0, "band_gap_with_spin_orbit_eV": null}, "structure": {"cell": {"a": 14.185, "b": 4.17, "c": 7.682, "beta": 116.83}, "sites": [["Ca", "2a", 0, 0, 0], ["Au", "4i", 0.1003, 0, 0.4742], ["Au", "4i", 0.1862, 0, 0.8945], ["Au", "4i", 0.3303, 0, 0.6922], ["Au", "4i", 0.4603, 0, 0.2699], ["Al", "4i", 0.2792, 0, 0.2912]], "relaxed_in": "r²SCAN", "starting_structure": "a calculated one from the Alexandria database"}, "ground_state": {"method": "r²SCAN", "program": "dft", "energy_above_hull_meV_per_atom": 39, "band_gap_eV": 0.0, "band_gap_with_spin_orbit_eV": 0.0, "magnetic_order": "none"}, "notes_on_the_results": {"notes": ["HSE06 with spin–orbit coupling wasn't run, since so plain a metal would have no gap with it either."]}, "run_times": {"this_property": ["HSE06 single point with band energies (11 atoms, 108 k-points, bands at 7 k-points): 43 s on 16 vCPUs (AMD EPYC)."]}}